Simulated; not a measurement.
{"formula": "Hf4Ru3Pd", "space_group": "Pmmm", "property": "orbital make-up of the electronic states", "method": {"name": "r²SCAN, with Löwdin's projections of the states", "program": "our DFT code", "known_error": "In our tests on 61 crystals, our DFT code and VASP agreed within 0.05 eV on a centre and 1 point on a share nine times in ten, but another choice of orbitals often changes a share by 10 to 60% of itself, and typically moves a centre by 0.1 eV, or by 0.3 for an early metal's d and 0.7 for a metal's p."}, "notes": ["Our DFT code projects the states on free atoms' orbitals, made orthogonal by Löwdin's method, and our own script averages over energy, so counts and shares are approximate.", "A shell's centre is the mean energy of the middle 80% of its filled states, over all its element's atoms, and its marks are the means around their 10% and 90% points. Its count includes its share of the bonds, so a formally empty shell has one too.", "Energies are from the Fermi level, and states are counted down to −12 eV, or −17 for Hf 5d. A shell may have gaps between its marks, so its centre is a mean and needn't be a level. Weight in a distant band can pull a mark far out, and the centre too.", "Densities of states are of both spins, and are converged to about 5%, except beside narrow peaks and in dips. Those at the Fermi level are averaged over about 0.1 eV, so beside a steep edge they take in its tail.", "The rest of the states lies in shells that aren't named, such as most elements' outer s, or in no orbital, as between the atoms. Most metals' empty p shells aren't projected on, so their neighbours' counts and shares take in part of that weight.", "These states are calculated without spin–orbit coupling, which would split Hf 5d."], "values": {"filled_shells": {"Hf 5d": {"electrons_per_atom": 2.9, "centre_eV": -3.08, "lower_mark_eV": -5.0, "upper_mark_eV": -0.8}, "Ru 4d": {"electrons_per_atom": 7.4, "centre_eV": -2.9, "lower_mark_eV": -4.5, "upper_mark_eV": -1.6}, "Pd 4d": {"electrons_per_atom": 9.2, "centre_eV": -4.28, "lower_mark_eV": -5.3, "upper_mark_eV": -2.5}}, "states_at_the_fermi_level_per_eV_per_atom": 0.63, "mean_states_per_eV_per_atom_in_ranges_from_the_fermi_level": {"−1.5 to 0 eV": 0.39, "−0.3 to 0 eV": 0.62, "0 to 0.3 eV": 0.59, "0 to 1.5 eV": 0.84}, "shares_at_the_fermi_level_percent": {"Hf 5d": 50, "Ru 4d": 22, "Pd 4d": 12, "the rest": 16}, "states_at_the_fermi_level_per_eV_per_atom_of_its_element": {"Hf 5d": 0.63, "Ru 4d": 0.37, "Pd 4d": 0.63}}, "structure": {"cell": {"a": 3.227, "b": 4.617, "c": 9.209}, "sites": [["Hf", "1a", 0, 0, 0], ["Hf", "1c", 0, 0, 0.5], ["Hf", "2r", 0, 0.5, 0.2444], ["Ru", "1f", 0.5, 0.5, 0], ["Ru", "2s", 0.5, 0, 0.2491], ["Pd", "1h", 0.5, 0.5, 0.5]], "relaxed_in": "r²SCAN", "starting_structure": "a calculated one from the Alexandria database"}, "ground_state": {"method": "r²SCAN", "program": "our DFT code", "energy_above_hull_meV_per_atom": 57, "magnetic_order": "none"}, "notes_on_the_results": {"notes": ["Within 1.5 eV of the Fermi level the density of states, per eV and atom and averaged over about 0.1 eV, is highest (1.25) at the upper end of that range. Within 1.5 eV of the Fermi level it is lowest (0.21) at −0.70 eV."]}, "run_times": {"this_property": ["Our DFT code, r²SCAN single point with density of states (8 atoms, 352 k-points, 1,960-point k-mesh for the density of states): 27 s on 16 vCPUs (AMD EPYC)."]}}